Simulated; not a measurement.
{"subject": "Segregation of F as an interstitial to the (101)[010] symmetric tilt boundary of CuAl2 (θ phase)", "series": ["Guests as interstitials at the (101)[010] symmetric tilt boundary of CuAl2 (θ phase), in which the guest changes", "F as an interstitial at the grain boundaries of CuAl2 (θ phase), in which the boundary changes"], "method": "Plane-wave PAW r²SCAN, at a cutoff of 570 eV, with no spin–orbit coupling, zero-point energy or entropy. The periodic cell has 168 sites and one guest for every 0.92 nm² of the boundary, 9.8 Å from its images. Its size is fixed, and its second boundary, whose atoms are held, is 13.3 Å away. The learned potential PET-MAD proposed forms at the boundary from 66 starts. r²SCAN relaxed 4 of those forms, mostly the likeliest to be lowest. The perfect crystal, in a cell of 96 sites, was searched likewise. Throughout, the perfect crystal included, the guest is an added atom. It may prefer another sort of site, which isn't compared here. A guest beside a vacancy wasn't tried, and a large one may lie lower there. Relaxations ran to 0.015 eV/Å, looser than the program's default, on 4 k-points with a Gaussian smearing of 0.25 eV. Each energy is a single point on 23 k-points, at a smearing of 0.15 eV, with a search for lower electronic states, extrapolated to no smearing. In those the program solves a few k-points and interpolates to the rest, which isn't its default, and the search's trials take a coarser mesh. The other cells' meshes are about as dense. The other methods are such single points on r²SCAN's lowest structures, scaled to their own volume of CuAl2: PBEsol (510 eV, lengths × 1.0011) and RPBE (510 eV, lengths × 1.0199). Neighbours are an element's atoms up to 1.25 times as far as its nearest. A Bader charge is left out where the program warned that the basins are ill-defined. A segregation energy is a form's energy less that of the guest's lowest form in the perfect crystal, so a negative one means that the boundary binds it. Whether the guest would dissolve or precipitate isn't tested.", "known_errors": "In our tests on 6 cases in conducting compounds, twice the area moved the lowest segregation energy by 0.03 eV on average (3% of the mean size, and at most 0.05 eV), and the change in the work of separation by 0.02 eV on average (2% of the mean size, and at most 0.03 eV). Harder searches on other potentials found a form over 0.05 eV lower, in the bulk or at the boundary, in 1 of 20 random cases, and on the faces in 1 of 20. The wider cells were of NiAl, RuAl and TiN, the searches were in those, ZrN and TaN, and neither had a silicide or an antisite. An added guest in a conducting compound has many forms. ", "lab_check": "Too few measurements could be compared to pass or fail our segregation energies in conducting compounds. Against the only one, a loosely measured free energy in NiAl, r²SCAN bound the guest too strongly, by 438% of the measured size.", "clean_boundary": {"method": "r²SCAN", "crystal": "θ phase", "disorientation_deg": 77.37, "energy_J_m2": 0.232, "excess_volume_A": 0.16, "work_of_separation_J_m2": 2.21, "roomiest_hole_radius_A": 1.97, "roomiest_hole_radius_in_the_bulk_A": 1.85, "repeat_in_coincidence_cells": 1, "found_by": "A search of 2,770 trials on interatomic potentials, ranked by the learned PET-MAD, varied the grains' slide, the boundary's number of atoms and its repeat, at the crystal's composition. r²SCAN relaxed the lowest candidates, and this is the lowest of those that ended soundly, or the simplest that ties with it. Another form lies within 3% of its energy."}, "in_the_perfect_crystal": [{"form": "interstitial", "r²SCAN": {"nearest_site_of_the_clean_cell_A": 1.35, "guest_to_neighbours_A": {"Al": [1.77, 1.77]}, "guest_Voronoi_volume_A3": 12.7, "largest_move_of_the_host_A": 0.42, "guest_Bader_charge_e": -1.06}}, {"form": "interstitial", "r²SCAN": {"nearest_site_of_the_clean_cell_A": 1.43, "guest_to_neighbours_A": {"Al": [1.81, 1.81], "Cu": [2.35, 2.35]}, "guest_Voronoi_volume_A3": 11.2, "largest_move_of_the_host_A": 0.38, "guest_Bader_charge_e": -1.05, "above_the_lowest_eV": 1.2}}], "at_the_boundary": [{"form": "interstitial, 0.3 Å from the plane", "such_places_per_nm2": 4.34, "r²SCAN": {"nearest_site_of_the_clean_cell_A": 1.48, "guest_to_neighbours_A": {"Al": [1.8, 1.89]}, "guest_Voronoi_volume_A3": 14.5, "largest_move_of_the_host_A": 0.6, "segregation_energy_eV": -0.66}}, {"form": "interstitial, 2.4 Å from the plane", "such_places_per_nm2": 8.67, "r²SCAN": {"nearest_site_of_the_clean_cell_A": 1.45, "guest_to_neighbours_A": {"Al": [1.79, 1.79]}, "guest_Voronoi_volume_A3": 14.2, "largest_move_of_the_host_A": 0.57, "segregation_energy_eV": -0.43}}, {"form": "interstitial, 1.0 Å from the plane", "such_places_per_nm2": 8.67, "r²SCAN": {"nearest_site_of_the_clean_cell_A": 1.37, "guest_to_neighbours_A": {"Al": [1.87, 1.89], "Cu": [2.28, 2.48]}, "guest_Voronoi_volume_A3": 12.6, "largest_move_of_the_host_A": 0.59, "guest_Bader_charge_e": -1.03, "segregation_energy_eV": 0.72}}], "lowest_form": {"segregation_energy_eV": {"r²SCAN": -0.66, "PBEsol": -0.48, "RPBE": -0.51}, "agreement": "The methods agree on the sign. In r²SCAN, PBEsol and RPBE the boundary binds the guest. They span 0.18 eV, or 27% of the largest."}, "cohesion": {"method": "The cell is parted at the weakest cut that was found for the clean boundary (others may be as weak) by 13 Å of vacuum, with a dipole correction, and relaxed. The change in the work of separation is the guest's energy on the faces less that in its lowest form at the boundary (Rice and Wang's measure), so a positive one strengthens it and a negative one embrittles it. This is ideal brittle parting, with no plasticity, and it matters only as far as the guest gathers there. r²SCAN relaxed 4 of the potential's forms on the faces.", "lab_check": "Too few measurements could be compared to pass or fail our changes to cohesion in conducting compounds. r²SCAN had the right sign for 0 of 2 guests that mechanical tests find to strengthen NiAl's boundaries, or for 2 of 2 with the guest left where the cut finds it. No other compound was checked.", "with_the_guest_in_its_lowest_form_on_or_just_under_either_face": {"form": "added, 1.4 Å beyond the outermost plane of a face that ends in Al and Cu", "r²SCAN": {"guest_to_neighbours_A": {"Al": [1.68]}, "largest_move_of_the_host_A": 0.24, "guest_Bader_charge_e": -0.9, "change_in_work_function_eV": 0.22, "segregation_energy_eV": -1.32}, "change_in_work_of_separation_eV_per_guest": {"r²SCAN": -0.67, "PBEsol": -0.86, "RPBE": -0.92}, "at_this_coverage": {"r²SCAN": {"J_m2": -0.12, "percent_of_the_clean_work": -5.3}}, "agreement": "The methods agree on the sign. In r²SCAN, PBEsol and RPBE it lowers the work of separation of the boundary. They span 0.25 eV, or 27% of the largest."}, "with_the_guest_left_where_that_cut_finds_it": "the same form"}, "structure": {"about": "The lowest form at the boundary, relaxed in r²SCAN, in Å, from the guest outwards. The boundary is normal to z.", "cell": [[9.002, -3.842, 0.0], [6.001, 7.685, 0.0], [0.0, 0.0, 26.559]], "atoms": "F 0.00 0.00 0.00; Al -1.35 -1.17 -0.24; Al 1.11 0.70 1.37; Al 1.35 0.89 -2.09; Al -1.40 2.43 -0.29; Al 2.14 -1.98 -0.29; Cu 3.01 0.65 -0.28; Cu -3.07 0.65 -0.28; Cu -0.03 -3.20 -0.28; Al -2.10 1.39 2.10; Al 0.92 -2.45 2.09; Cu 0.00 2.94 1.65; Al 1.91 2.93 -0.21; Al -0.97 -0.98 3.25; Cu -2.98 -0.92 1.69; Cu 3.01 -0.91 1.68; Al -2.05 1.37 -2.65; Cu 0.01 2.95 -2.22; Al 0.92 -2.43 -2.66; Cu -0.01 1.38 3.51; Cu -2.94 -0.92 -2.23; Cu 3.06 -0.91 -2.25; Al -0.95 -0.96 -3.82; Al -2.09 -3.34 1.32; Al -2.08 -3.32 -1.87; Cu 0.02 1.40 -4.11; Al 2.04 -0.12 3.92; Al -4.09 -1.75 -0.28; Cu -0.04 4.53 -0.28; Al 3.93 1.39 2.10; Al 2.03 2.90 3.22; Al 4.89 -0.93 -0.24; Al 2.09 -0.13 -4.55; Al 3.99 1.39 -2.71; Cu 0.02 -4.75 1.70; Al -2.04 4.48 1.38; Al 1.90 -4.78 -0.24; Al 2.06 2.93 -3.83; Cu 0.04 -4.73 -2.26; Al -5.04 0.54 1.36; Cu 3.01 -2.45 3.56; Cu -3.02 -2.46 3.55; Al -2.01 4.51 -1.95; Al -5.02 0.55 -1.92; Al 4.98 2.10 -0.29; Cu -0.01 -0.11 5.42; Al -0.96 3.73 3.91; Al -3.96 -0.12 3.93; Al -0.97 -3.94 3.91; Cu -2.99 -2.45 -4.11; Al -2.04 1.39 5.08; Cu 3.02 -2.45 -4.13; Al 0.96 -2.46 5.10; Al -0.94 3.73 -4.49; Al -3.94 -0.12 -4.48; Cu 0.01 -0.11 -6.01; Al -0.94 -3.93 -4.48; Al -5.11 -2.44 2.11; Al 5.04 -0.95 3.23; Al 2.02 -4.77 3.24; Al -2.03 1.38 -5.66; Al 0.95 2.23 5.76; Al -5.10 -2.43 -2.69; Al 0.97 -2.46 -5.67; Al -2.05 -1.62 5.77; Al 5.08 -0.97 -3.81; Al 2.04 -4.77 -3.82; Al 3.95 1.38 5.10; Al 0.96 2.23 -6.35; Al -2.04 -1.61 -6.34; Al 3.98 1.39 -5.70; Cu 5.99 1.40 3.57; Al 3.96 -1.62 5.77; Cu 2.99 3.72 5.43; Cu -3.00 3.73 5.43; Al 2.04 -0.12 6.95; Cu 6.02 1.40 -4.15; Cu -0.01 -1.62 7.30; Al -5.05 -2.46 5.10; Al 3.98 -1.61 -6.35; Cu -2.98 3.73 -6.02; Cu 3.01 3.73 -6.01; Al -0.96 0.73 7.62; Al 2.06 -0.12 -7.54; Al -0.96 3.72 6.96; Al -5.04 -2.46 -5.67; Al 0.95 -5.45 5.77; Al -3.96 -0.12 6.96; Cu 0.00 -1.62 -7.88; Al -0.97 -3.96 6.96; Cu -6.01 -0.11 5.44; Cu 2.99 2.22 7.30; Cu -3.00 2.22 7.30; Al -0.95 0.73 -8.21; Al 0.97 -5.45 -6.36; Al -0.94 3.72 -7.55; Cu -5.99 -0.11 -6.02; Al 2.04 -3.11 7.64; Al -3.94 -0.12 -7.54; Al -0.95 -3.96 -7.54; Cu -2.99 2.22 -7.88; Cu 3.01 2.23 -7.89; Al 2.05 -3.11 -8.22; Al 0.95 2.22 8.82; Al -3.97 -3.12 7.63; Al 5.04 0.73 7.63; Al -2.05 -1.62 8.81; Al 0.96 -0.78 9.49; Cu -6.01 -1.62 7.30; Al -3.95 -3.11 -8.21; Al 5.05 0.73 -8.22; Cu 2.99 0.73 9.18; Cu -3.01 0.73 9.18; Cu -0.01 -3.11 9.18; Al 0.96 2.23 -9.40; Al -2.04 -1.62 -9.40; Al 3.96 -1.62 8.82; Cu -5.99 -1.62 -7.88; Al 0.96 -0.78 -10.07; Al -2.04 3.06 9.49; Cu -3.00 0.73 -9.77; Cu 3.00 0.73 -9.77; Cu 0.00 -3.11 -9.77; Cu -0.01 4.57 9.18; Al 3.96 -1.62 -9.40; Al 0.95 -5.46 8.82; Al -0.91 0.73 10.62; Al -2.04 3.06 -10.08; Al 3.96 3.06 9.50; Al -5.04 -0.78 9.49; Cu 0.00 4.57 -9.77; Al 0.96 -5.46 -9.40; Al 3.96 3.07 -10.08; Al 2.09 -3.12 10.62; Al -0.90 0.73 -11.21; Al -5.04 -0.78 -10.07; Cu -0.04 3.04 11.03; Cu 2.96 -0.81 11.03; Cu -3.04 -0.81 11.03; Al -0.94 -2.25 11.42; Al 2.06 1.59 11.42; Al -3.91 -3.11 10.63; Al 5.10 0.72 10.62; Al 2.10 -3.11 -11.21; Cu -0.04 -4.65 11.03; Cu -0.04 3.04 -11.62; Cu 2.96 -0.81 -11.62; Cu -3.04 -0.81 -11.62; Al -3.94 1.59 11.42; Al -0.94 -2.25 -12.00; Al -3.90 -3.11 -11.21; Al 2.06 1.59 -12.00; Al 5.10 0.73 -11.21; Cu -0.04 -4.65 -11.62; Al -0.94 5.43 11.42; Al -3.94 1.59 -12.00; Al 1.07 -0.76 12.99; Cu 0.04 1.50 12.99; Al -2.00 0.11 12.99; Al -0.94 5.43 -12.00; Al -1.93 3.08 12.99; Cu -2.96 -2.35 12.99; Cu 3.04 -2.35 12.99; Al 1.00 -3.73 12.99; Al 4.00 0.11 12.99; Al 1.00 3.95 12.99; Al -4.93 -0.76 12.99; Al 4.07 3.08 12.99; Cu 6.04 1.50 12.99"}, "run_times": ["relaxations with the learned potential PET-MAD, which propose the guest's sites, 3 runs (96 to 168 atoms): 138 to 653 s each on 16 vCPUs (AMD EPYC, Intel Xeon).", "r²SCAN relaxation, 12 runs (96 to 169 atoms): 118 to 804 s each on 8 vCPUs (AMD EPYC).", "r²SCAN single point, with a search for lower electronic states, in the DFT code, 3 runs (96 to 97 atoms): 535 to 624 s each on 8 vCPUs (AMD EPYC).", "PBEsol stresses of the perfect crystal, for its lattice, in the DFT code (6 atoms): 51 s on 16 vCPUs (AMD EPYC).", "PBEsol single point, with a search for lower electronic states, in the DFT code, 2 runs (96 to 97 atoms): 182 to 199 s each on 8 vCPUs (AMD EPYC).", "RPBE stresses of the perfect crystal, for its lattice, in the DFT code (6 atoms): 49 s on 16 vCPUs (AMD EPYC).", "RPBE single point, with a search for lower electronic states, in the DFT code, 2 runs (96 to 97 atoms): 186 to 209 s each on 8 vCPUs (AMD EPYC).", "r²SCAN single point, with a search for lower electronic states, in the DFT code, 3 runs (168 to 169 atoms): 35 to 56 s each on one H100.", "r²SCAN single point, with a search for lower electronic states, in the DFT code, 3 runs (168 to 169 atoms): 33 to 54 s each on one H200.", "PBEsol single point, with a search for lower electronic states, in the DFT code, 4 runs (168 to 169 atoms): 19 to 37 s each on one H200.", "RPBE single point, with a search for lower electronic states, in the DFT code, 4 runs (168 to 169 atoms): 22 to 35 s each on one H200.", "r²SCAN relaxation, 4 runs (168 to 169 atoms): 12 to 22 s each on one H200.", "r²SCAN relaxation, 3 runs (169 atoms): 237 to 590 s each on 16 vCPUs (AMD EPYC)."]}